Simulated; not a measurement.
{"formula": "MnPd6Ge", "space_group": "P4/mmm", "property": "magnetic ground state among collinear orders", "method": {"name": "r²SCAN", "program": "dft", "known_error": "On metals of V to Ni other than oxides and halides in our tests, it told rightly whether a magnet has a net moment or is an antiferromagnet in 82 of 96, made strong magnets' net moments 14% too large on average, and gave moments to 13 of 22 that have no magnetic order. Its competing phases and elements may have used any of our builds. Put on one zero, their energies agreed within 0.13 meV per atom in nine of ten, but about one magnetic run in fifty ended in another state."}, "notes": ["The moments are spins alone, and a site's is that within a sphere whose radius is about 0.4 of its atom's shortest bond.", "A label such as Pd1 counts that element's sites, in the structure's order.", "Moments that are too large can reverse the polarisation's sign, as they do in iron.", "In our tests r²SCAN made most magnetic metals' net moments too large, a few by over half. A weak moment can be several times too large, and even a large one may not be real."], "caution": "Some of these results are doubtful; see the notes after them.", "structure": {"cell": {"a": 3.929, "c": 7.679}, "sites": [["Mn", "1a", 0, 0, 0], ["Pd", "1c", 0.5, 0.5, 0], ["Pd", "1d", 0.5, 0.5, 0.5], ["Pd", "4i", 0, 0.5, 0.2537], ["Ge", "1b", 0, 0, 0.5]], "relaxed_in": "r²SCAN", "starting_structure": "a calculated one from the Alexandria database"}, "values": {"magnetic_order": "ferromagnetic", "kind_of_order_is_decided_in_this_method": true, "net_moment_μB_per_formula_unit": 4.91, "magnetisation_T": 0.48, "site_moments_μB": {"Mn": 4.19, "Pd1": 0.18, "Pd2": 0.1, "Pd3": 0.11}, "spin_polarisation_at_fermi_level_percent": -12, "list_of_orders": [{"order": "parallel spins", "energy_meV_per_magnetic_atom": 0}, {"order": "spins opposed in none of the Mn–Mn pairs at 3.92 Å and half at 7.70 Å", "energy_meV_per_magnetic_atom": 13.7}, {"order": "spins opposed in none of the Mn–Mn pairs at 3.92 Å and all at 7.70 Å", "energy_meV_per_magnetic_atom": 29}, {"order": "spins opposed in all of the Mn–Mn pairs at 3.92 Å and all at 7.70 Å", "energy_meV_per_magnetic_atom": 53}]}, "ground_state": {"method": "r²SCAN", "program": "dft", "energy_above_hull_meV_per_atom": 56}, "notes_on_the_results": {"notes": ["By their coarse meshes of k-points, the list's energies can be several meV off.", "The polarisation is averaged over about 0.1 eV, and is negative since it favours the minority spin.", "This is the lowest state found from seven collinear starts. The list's distances and energies, per Mn, are from rougher runs with fewer k-points, on the structure relaxed from parallel spins. With the full k-points, and relaxed only where that promised a gain, the best other state of short period (spins opposed in none of the pairs at 3.92 Å and all at 7.70 Å) lies 27 meV per Mn higher. An order that turns over less often, as with two layers up and two down, or unevenly, as with one spin in four, lies closer to parallel spins, at +12.3 meV per Mn with the full k-points, but isn't counted as the best other state. The list leaves out further states, from +56 up."]}}